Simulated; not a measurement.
{"formula": "AgMg(SeO3)2", "space_group": "C2/m", "property": "effective masses", "method": {"name": "r²SCAN without spin–orbit coupling or phonons, as the bare bands' conductivity masses, averaged over each edge's carriers at 300 K", "program": "The DFT code and BoltzTraP2 26.3.1"}, "notes": ["A carrier's mass is the harmonic mean over directions.", "The distance to the next band is the least at one k-point, among the states within 0.1 eV of the edge.", "The masses are averaged over magnetic domains.", "The moments are held in their order, which a real crystal may have lost at 300 K. Another order, even of nearly the same energy, can halve or double a heavy mass.", "Values are capped at 50 mₑ. A heavier mass is only rough, and the interpolation's noise can make it far too light.", "The remaining notes are on the crystal's structure and ground state.", "r²SCAN can choose the wrong magnetic order, or give one to a crystal that really has none."], "caution": "Some of these results are doubtful; see the notes after them.", "values": {"electron_mass_mₑ": 3.6, "electron_masses_by_direction_mₑ": {"along b": 1.3, "at 12° from the normal to the ab plane": 23, "at 12° from a": 35}, "electron_density_of_states_mass_mₑ": 8.2, "effective_density_of_conduction_states_at_300_K_per_cm3": 5.9e+20, "distance_to_the_next_conduction_band_of_its_spin_eV": 3.16, "hole_mass_mₑ": 7.7, "hole_masses_by_direction_mₑ": {"along b": 5.3, "at 2° from c": 5.5, "at 2° from the normal to the bc plane": "over 50"}, "hole_density_of_states_mass_mₑ": 14, "effective_density_of_valence_states_at_300_K_per_cm3": 1.2e+21, "distance_to_the_next_valence_band_of_its_spin_eV": 0.29}, "structure": {"cell": {"a": 8.291, "b": 5.443, "c": 6.5, "beta": 94.23}, "sites": [["Ag", "2a", 0, 0, 0], ["Mg", "2c", 0, 0, 0.5], ["Se", "4i", 0.3502, 0, 0.7728], ["O", "4i", 0.2437, 0, 0.5504], ["O", "8j", 0.0161, 0.2568, 0.2512]], "relaxed_in": "r²SCAN", "starting_structure": "a calculated one from the Open Quantum Materials Database"}, "ground_state": {"method": "r²SCAN", "program": "dft", "energy_above_hull_meV_per_atom": 83, "magnetic_order": "antiferromagnetic"}, "notes_on_the_results": {"notes": ["Holes: 5.30 mₑ along b, 5.50 at 2° from c and 52 at 2° from the normal to the bc plane, with a harmonic mean of 7.70. Their density-of-states mass, with all bands and valleys, is 13.5 mₑ. At the edge's own wavevector, the next band of its spin lies 0.68 eV lower. Among the states within 0.1 eV of the edge, that vertical distance falls to about 0.29 eV.", "The gap of these bands, 0.83 eV, is well under HSE06's, 2.11, so their edges may be other states than the real ones, or have other shapes.", "The magnetic cell is twice as large as the crystal's primitive cell. That folds the bands, so the next band can be the same one, brought from another wavevector.", "The remaining notes are on the crystal's structure and ground state.", "Without a U, the gap in r²SCAN of a compound with moments on an open d shell can be several times too narrow."], "on_the_method": {"known_error": "We have no test on magnets or on bands as narrow as its electrons' and holes', whose masses depend strongly on the functional, and whose real carriers often hop as small polarons."}}, "run_times": {"this_property": ["r²SCAN single point with band energies, 6 runs (20 atoms, 140 k-points, spin-polarised): from 15 s (bands at 1 k-point) to 65 s (bands at 320 k-points) on 16 vCPUs, summing to 4.0 min.", "BoltzTraP2, band interpolation and Boltzmann transport (20 atoms, 8 bands, 631 irreducible k-points): 12 s on 4 vCPUs (AMD EPYC).", "Together these used 65 vCPU-minutes."]}}